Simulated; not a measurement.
{"reaction": "InMe2(NHMe) → InMe2 + NHMe", "what": "Loss of NHMe from dimethyl(methylamido)indium as a radical, in the gas", "ligands": {"Me": "methyl", "NHMe": "methylamido"}, "about": "Each species is calculated as one uncharged molecule in vacuum, in its lowest form found, whatever its form in a real solid, liquid or vapour. Molecules are chosen to fill series, and some have never been made.", "series": ["Loss of NHMe from MMe2(NHMe) as a radical, in the gas", "Loss of X from InMe2X as a radical, in the gas", "Loss of NHMe from In(NHMe)Z2 as a radical, in the gas"], "method": {"program": "The DFT code, in Gaussian basis sets, with all electrons and scalar relativity (X2C).", "structures": "Shapes, conformers and spins were searched with the learned potential OrbMol-v2. The lowest few of each spin were then relaxed in PBE0-D3(BJ), which also gave the harmonic vibrations. That used x2c-TZVPPall on C and H, and the energies' basis on other atoms.", "energies": "Single points on those structures, each with a search for lower electronic states, in x2c-TZVPPall (quadruple zeta from K on) with added diffuse functions, and with no counterpoise correction. Open shells are unrestricted, and so is a singlet where that lowers it. Each species has the spin that is lowest in ωB97M-V, which is the main method. ωB97M(2) is a double hybrid.", "CCSD(T)": "On restricted Hartree–Fock orbitals, in x2c-TZVPPall, plus MP2's change on going to x2c-QZVPPall with added diffuse functions. Hf to Hg instead have cc-pwCVTZ-PP and cc-pwCVQZ-PP, with core potentials. The valence is correlated, with any shells just under it, and the rest is frozen. It isn't extrapolated to a complete basis.", "thermal_terms": "An ideal gas at 1 bar, of rigid rotors with PBE0-D3(BJ)'s unscaled harmonic vibrations. The entropy of modes under about 100 cm⁻¹ is damped by Grimme's formula. Only one conformer counts, so entropies and free energies of floppy molecules are rough. All the methods share these terms, and the spin–orbit shift.", "charges_and_bond_orders": "Intrinsic charges and spin populations come from the DFT code's own form of intrinsic atomic orbitals, and bond orders are Wiberg–Mayer indices in similar orbitals.", "spin_orbit_coupling": "Its shift is that of self-consistent two-component PBE0, in a triple-zeta basis with spin–orbit core potentials on heavy atoms. A light degenerate radical has its first-order lowering instead, and a free F, Cl or Br atom has its hydride's shift plus that lowering (an atom's from the DFT code's built-in PBE atom)."}, "check_against_measurements": "This reaction counts as unchecked, as the check had too few cases like it. On 36 measured main-group bond enthalpies (nearly all to H, halogens or alkyls, and none of them to Ga or In), ωB97M-V is off by a mean of 10 kJ/mol (3.1%), and passes the marks that were set beforehand.", "check_of_the_search": "Of 139 random reactions that were searched again, with 2.5 times the effort and other random starts, 0 of 263 species and 2 of 32 saddles came out over 4 kJ/mol lower. The largest fall in a barrier was 41 kJ/mol (13%). The reaction enthalpies moved by a mean of 0.1 kJ/mol (0.04%). That leaves out 1 whose repeat hadn't ended.", "products_less_reactants": {"enthalpy_at_298_K_kJ_per_mol": {"ωB97M-V": 288.9, "PBE0-D3(BJ)": 273.6, "r²SCAN-D4": 262.8, "ωB97M(2)": 295.3, "CCSD(T)": 292.9}, "agreement": "The 5 values agree on its sign. They span 32 kJ/mol, or 11% of ωB97M-V's.", "its_parts_kJ_per_mol": {"ωB97M-V electronic energy": 303.2, "spin–orbit shift": -0.2, "PBE0-D3(BJ) zero-point energy": -16.0, "heating to 298 K": 1.9}, "PBE0-D3(BJ)_entropy_at_298_K_J_per_mol_K": 172, "ωB97M-V_Gibbs_energy_at_1_bar_kJ_per_mol": {"298 K": 238, "500 K": 202, "700 K": 166}, "D3(BJ)_dispersion's_part_of_PBE0's_value_kJ_per_mol": 7.0}, "the_broken_bond_in_PBE0-D3(BJ)": {"ligand": "NHMe", "distances_Å": {"In–N": 2.027}, "bond_order": 0.96, "relaxed_force_constant_N_per_m": 281, "ligand's_intrinsic_charge_e": -0.37, "ligand's_Bader_charge_e": -0.57, "electronic_energy_to_part_the_unrelaxed_fragments_kJ_per_mol": 297, "their_relaxation_afterwards_kJ_per_mol": {"the rest": -7, "the ligand": -4}}, "ceilings_on_the_rate": {"method": "A rough ceiling, as no path was searched: the equilibrium constant, times the rate at which the two products would rejoin if every collision of hard spheres 5 Å across did so, and at most kT/h. A barrier to rejoining, a change of spin or the need to line up makes the real rate lower, perhaps by powers of ten. It's the forward rate alone, in the high-pressure limit, so a small molecule at a reactor's pressure can be far slower, and a surface far faster. The rates aren't checked against measurements, and an error of 10 kJ/mol changes one 8-fold at 300 °C. The methods share their entropies, whose error can be tenfold too, and isn't in the spread.", "200 °C": {"log10_of_the_rate_per_s": {"ωB97M-V": -12.9, "PBE0-D3(BJ)": -11.2, "r²SCAN-D4": -10.0, "ωB97M(2)": -13.6, "CCSD(T)": -13.3}, "spread_across_methods_in_powers_of_ten": 3.6, "in_ωB97M-V": {"set_by": "the products' parting", "ΔH_kJ_per_mol": 288, "log10_of_the_prefactor_of_exp(−ΔH/RT)_per_s": 18.9}}, "300 °C": {"log10_of_the_rate_per_s": {"ωB97M-V": -7.3, "PBE0-D3(BJ)": -5.9, "r²SCAN-D4": -5.0, "ωB97M(2)": -7.9, "CCSD(T)": -7.7}, "spread_across_methods_in_powers_of_ten": 3.0, "in_ωB97M-V": {"set_by": "the products' parting", "ΔH_kJ_per_mol": 287, "log10_of_the_prefactor_of_exp(−ΔH/RT)_per_s": 18.8}}, "400 °C": {"log10_of_the_rate_per_s": {"ωB97M-V": -3.4, "PBE0-D3(BJ)": -2.3, "r²SCAN-D4": -1.4, "ωB97M(2)": -3.9, "CCSD(T)": -3.8}, "spread_across_methods_in_powers_of_ten": 2.5, "in_ωB97M-V": {"set_by": "the products' parting", "ΔH_kJ_per_mol": 286, "log10_of_the_prefactor_of_exp(−ΔH/RT)_per_s": 18.7}}}, "species": [{"species": "InMe2(NHMe)", "name": "dimethyl(methylamido)indium", "formula": "C3H10InN", "spin": "singlet", "starts_relaxed": {"by the learned potential": 24, "by DFT, until clearly higher": 1}, "in_PBE0-D3(BJ)": {"bonds_to_the_centre": [{"ligand": "Me", "count": 2, "distances_Å": {"In–C": 2.149}, "bond_order": 0.86, "relaxed_force_constant_N_per_m": 194, "ligand's_intrinsic_charge_e": -0.31}, {"ligand": "NHMe", "count": 1, "distances_Å": {"In–N": 2.027}, "bond_order": 0.96, "relaxed_force_constant_N_per_m": 281, "ligand's_intrinsic_charge_e": -0.37}], "angles_degrees": {"C–In–C": [133], "C–In–N": [113, 114]}, "centre's_charge_e": {"intrinsic": 0.99, "Bader": 1.33}, "dipole_moment_D": 0.53, "highest_filled_level_eV": -5.97, "orbital_gap_eV": 5.45, "zero_point_energy_kJ_per_mol": 325.8, "entropy_at_298_K_J_per_mol_K": 413, "strongest_harmonic_infrared_bands_[cm⁻¹,km/mol]": [[435, 70], [540, 65], [736, 57], [1139, 99], [2980, 144]], "atoms_Å": "In 0.000 0.000 0.000; C 0.312 1.209 1.749; H -0.383 0.948 2.547; H 1.331 1.075 2.112; H 0.177 2.262 1.497; C -1.410 -1.550 -0.483; H -1.947 -1.890 0.401; H -0.889 -2.398 -0.930; H -2.134 -1.176 -1.209; C 1.332 -0.242 -2.814; N 1.284 0.391 -1.519; H 2.282 -0.761 -3.002; H 0.542 -0.994 -2.893; H 1.178 0.464 -3.641; H 1.994 1.097 -1.408"}}, {"species": "InMe2", "name": "dimethylindium", "formula": "C2H6In", "spin": "doublet", "⟨S²⟩_in_ωB97M-V": 0.754, "starts_relaxed": {"by the learned potential": 16, "by DFT, until clearly higher": 1}, "in_PBE0-D3(BJ)": {"bonds_to_the_centre": [{"ligand": "Me", "count": 2, "distances_Å": {"In–C": 2.196}, "bond_order": 0.87, "relaxed_force_constant_N_per_m": 154, "ligand's_intrinsic_charge_e": -0.31}], "angles_degrees": {"C–In–C": [118]}, "centre's_charge_e": {"intrinsic": 0.63, "Bader": 0.77}, "centre's_intrinsic_spin_population": 0.71, "dipole_moment_D": 0.25, "highest_filled_level_eV": -4.88, "orbital_gap_eV": 2.68, "zero_point_energy_kJ_per_mol": 181.3, "entropy_at_298_K_J_per_mol_K": 340, "strongest_harmonic_infrared_bands_[cm⁻¹,km/mol]": [[467, 48], [718, 47], [3043, 39], [3134, 24], [3164, 14]], "atoms_Å": "In 0.000 0.000 0.000; C 1.225 0.946 -1.559; H 1.843 1.720 -1.097; H 1.878 0.186 -1.992; H 0.613 1.384 -2.345; C 0.968 -0.555 1.892; H 0.259 -0.539 2.718; H 1.372 -1.564 1.794; H 1.788 0.138 2.093"}}, {"species": "NHMe", "name": "methylaminyl radical", "formula": "CH4N", "smiles": "C[NH]", "spin": "doublet", "⟨S²⟩_in_ωB97M-V": 0.754}], "run_times": ["search over shapes, conformers and spins, with the learned potential OrbMol-v2, 3 runs (6 to 15 atoms): 15 to 78 s each on 4 vCPUs (AMD EPYC).", "PBE0-D3(BJ) relaxations and vibrations, in the DFT code (15 atoms): 109 s on 8 vCPUs (AMD EPYC).", "single points in four functionals, with PBE0's charges and bond orders, in the DFT code (15 atoms): 100 s on 8 vCPUs (Intel Xeon).", "PBE0-D3(BJ) relaxations and vibrations, in the DFT code, 2 runs (6 to 9 atoms): 23 to 76 s each on 4 vCPUs (AMD EPYC).", "single points in four functionals, with PBE0's charges and bond orders, in the DFT code, 2 runs (6 to 9 atoms): 20 to 70 s each on 4 vCPUs (AMD EPYC).", "PBE0 single points without and with spin–orbit coupling, in the DFT code, 3 runs (6 to 15 atoms): 8 to 22 s each on 4 vCPUs (AMD EPYC).", "CCSD(T) in a triple-zeta basis, and MP2 in a quadruple-zeta one, in the DFT code (15 atoms): 87 s on 16 vCPUs (AMD EPYC).", "CCSD(T) in a triple-zeta basis, and MP2 in a quadruple-zeta one, in the DFT code (9 atoms): 49 s on 8 vCPUs (AMD EPYC).", "CCSD(T) in a triple-zeta basis, and MP2 in a quadruple-zeta one, in the DFT code (6 atoms): 11 s on 4 vCPUs (AMD EPYC).", "PBE0-D3(BJ) single points of the two unrelaxed fragments, in the DFT code (9 atoms): 10 s on 4 vCPUs (AMD EPYC)."]}